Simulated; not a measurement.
{"material": "amorphous As₁₁Sb₁₀Se₇₉", "family": "selector and phase-change alloys", "design": {"base": "Se", "second": "Sb", "second_percent": 10, "third": "As", "third_percent": 11, "fourth": null, "fourth_percent": 0}, "nominal_atomic_percent": {"As": 11.0, "Sb": 10.0, "Se": 79.0}, "method": "A learned potential (a NEP) made 4 melts of about 100 atoms at 1400 K. The DFT code then cooled them on r²SCAN+rVV10's own forces, from 1200 to 300 K at 14 K/ps under 0.3 GPa, at Γ, with large-core PAW datasets, a cutoff of 300 eV, a smearing of 0.15 eV, steps of 10 fs and a loose convergence of the electrons. It then relaxed the atoms and the volume at 0 K, with its usual datasets. The load was chosen to bring six trial glasses near their measured densities when a learned potential cooled them. So fast a quench leaves more disorder than a real glass has, and the composition may really crystallise or unmix. The DFT code calculated the cells in r²SCAN+rVV10 at Γ, without spin. A cell counts as relaxed if no force is over 0.15 eV/Å. A learned potential proposes how the ions follow a strain or a field, and directions in which it slides are pinned. That can leave one cell's modulus a fifth too high. The moduli are Voigt's averages, an upper bound. Neighbours are counted within 0.4 Å of the sum of their covalent radii but not across four-membered rings, and their means are over the atoms. The mean bond length averages each kind of bond's median. The formation energy is from the elements' crystals, in the same build and at the same cutoff but on their own k-meshes, with no correction. The electrons' responses are plain r²SCAN's. ε∞ and the Born charges are by perturbation theory, on a shifted 2×2×2 mesh. The spectrum is the DFT code's, of independent electrons on a 2×2×2 mesh, with the empty bands raised by HSE06's shift. Tauc's line is fitted where α is 100,000 to 400,000 per cm. The index is at 1550 nm, from that spectrum alone. The index leaves out the defects' absorption, below the Tauc gap or under 0.25 eV in r²SCAN. From that cut up to the foot of the range of Tauc's fit, or to 0.2 eV above the cut if that is higher, ε₂ is capped by a curve of Tauc's form, (1 − cut/E)², which is scaled to meet the spectrum there, so that ε₂ falls to zero with no step. That shape is a choice. The index's standard error holds the cut and the cap still. A nearly gapless cell's index can be a fifth from the others'. In plain r²SCAN the mean gap of the cells is 1.32 eV at Γ, but 1.19 eV on the spectrum's mesh, so a gap at Γ can overstate a cell's band gap.", "check_against_measurements": "None of these values has been checked against measurements.", "density_g_per_cm3": {"mean": 4.458, "standard_error": 0.045, "cells": 4}, "youngs_modulus_gpa": null, "refractive_index": {"mean": 2.737, "standard_error": 0.035, "cells": 4}, "static_dielectric_constant": {"mean": 10.242, "standard_error": 0.49, "cells": 4}, "tauc_gap_ev": {"mean": 1.561, "standard_error": 0.077, "cells": 4}, "mean_coordination": {"mean": 2.211, "standard_error": 0.002, "cells": 4}, "mean_bond_length_angstrom": {"mean": 2.446, "standard_error": 0.001, "cells": 4}, "formation_energy_ev_per_atom": {"mean": -0.017, "standard_error": 0.004, "cells": 4}, "reuss_lower_bound_on_youngs_modulus_gpa": null, "neighbours": {"As": {"As": {"number": 0.045, "median_distance_angstrom": 2.447}, "Se": {"number": 2.955, "median_distance_angstrom": 2.422}}, "Sb": {"Se": {"number": 3.0, "median_distance_angstrom": 2.615}}, "Se": {"As": {"number": 0.413, "median_distance_angstrom": 2.422}, "Sb": {"number": 0.381, "median_distance_angstrom": 2.615}, "Se": {"number": 1.206, "median_distance_angstrom": 2.355}}}, "spectrum": {"note": "Near and below the gap it includes the defect states that so fast a quench leaves. There one cell's transition can dominate, and so coarse a mesh can exaggerate it.", "photon_energy_ev": [0.6, 1.1, 1.6, 2.1, 2.6, 3.1, 3.6, 4.1, 4.6], "epsilon_2": [0.0, 0.0, 0.02, 1.702, 5.159, 7.627, 9.077, 9.474, 8.871]}, "each_cells_hse06_gap_between_levels_at_gamma_ev": [1.803, 1.951, 1.808, 1.827], "hse06_shift_of_the_spectrum_ev": 0.536, "each_cells_refractive_index": [2.793, 2.634, 2.753, 2.764], "notes_on_the_results": {"why_null": "Values of youngs_modulus_gpa and reuss_lower_bound_on_youngs_modulus_gpa that aren't known to be sound are left out.", "remarks": ["HSE06's highest filled and lowest empty levels at Γ may be a defect's.", "HSE06's shift is how much further apart it puts the six levels on each side of the gap, on average, than r²SCAN does.", "Tauc's line is fitted to the cells' mean r²SCAN spectrum of independent electrons, raised by HSE06's shift, where α is 100,000 to 400,000 cm⁻¹.", "The cells that have a spectrum have a mean density of 4.458 g/cm³.", "The index depends on the place and the shape of its cut. With a linear ramp from 0.2 eV below the cut to 0.2 eV above it, in place of the cap, it would be 2.736."]}, "run_times": ["melt and quench on a learned NEP in LAMMPS, and an anneal on PET-MAD-S 1.6, of which only 4 hot melts are used here, 6 runs (97 to 103 atoms): 738 to 818 s each on 4 vCPUs (Intel Xeon).", "r²SCAN+rVV10 dynamics in the DFT code, for one of a quench's four stages, 16 runs (97 to 103 atoms): 183 to 338 s each on one H100.", "r²SCAN+rVV10 relaxation, 4 runs (97 to 103 atoms): 164 to 441 s each on 8 vCPUs (AMD EPYC, Intel Xeon).", "r²SCAN optical spectrum and HSE06 levels in the DFT code, 4 runs (97 to 103 atoms): 192 to 258 s each on 16 vCPUs (AMD EPYC).", "r²SCAN+rVV10 elastic constants in the DFT code, with the ions' moves proposed by the learned potential PET-MAD-S 1.6, 4 runs (97 to 103 atoms): 162 to 627 s each on 16 vCPUs (AMD EPYC, Intel Xeon).", "r²SCAN response to a field in the DFT code, 4 runs (97 to 103 atoms): 21 to 25 s each on one H100.", "r²SCAN+rVV10 force constants in the DFT code, along moves proposed by the learned potential PET-MAD-S 1.6, 4 runs (97 to 103 atoms): 165 to 867 s each on 16 vCPUs (AMD EPYC, Intel Xeon)."]}